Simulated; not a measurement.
{"formula": "C12H32Au2Cl8N2O6", "space_group": "P-1", "property": "orbital make-up of the electronic states", "method": {"name": "r²SCAN+rVV10, with Löwdin's projections of the states", "program": "our DFT code", "known_error": "In our tests on 61 crystals, our DFT code and VASP agreed within 0.05 eV on a centre and 1 point on a share nine times in ten, but another choice of orbitals often changes a share by 10 to 60% of itself, and typically moves a centre by 0.1 eV, or by 0.3 for an early metal's d and 0.7 for a metal's p."}, "notes": ["Our DFT code projects the states on free atoms' orbitals, made orthogonal by Löwdin's method, and our own script averages over energy, so counts and shares are approximate.", "A shell's centre is the mean energy of the middle 80% of its filled states, over all its element's atoms, and its marks are the means around their 10% and 90% points. Its count includes its share of the bonds, so a formally empty shell has one too.", "Energies are from the valence-band top, and states are counted down to −12 eV. A shell may have gaps between its marks, so its centre is a mean and needn't be a level. Weight in a distant band can pull a mark far out, and the centre too.", "The shares of the highest filled and the lowest empty state are means over any states that are degenerate with them. Those within 0.3 eV can differ, since a flatter band nearby can outweigh that state.", "The rest of the states lies in shells that aren't named, such as most elements' outer s, or in no orbital, as between the atoms. Most metals' empty p shells aren't projected on, so their neighbours' counts and shares take in part of that weight.", "These states are calculated without spin–orbit coupling, which would split Au 5d."], "caution": "Some of these results are doubtful; see the notes after them.", "structure": {"cell": {"a": 7.922, "b": 8.387, "c": 11.067, "alpha": 71.86, "beta": 76.39, "gamma": 74.25}, "sites": [["N", "2i", 0.1206, 0.477, 0.2413], ["H", "2i", 0.0612, 0.1626, 0.3734], ["H", "2i", 0.045, 0.5306, 0.3165], ["H", "2i", 0.1034, 0.3211, 0.13], ["H", "2i", 0.0955, 0.5308, 0.8328], ["H", "2i", 0.0916, 0.8454, 0.7175], ["H", "2i", 0.1181, 0.8492, 0.4314], ["H", "2i", 0.14, 0.5801, 0.1634], ["H", "2i", 0.1785, 0.4327, 0.529], ["H", "2i", 0.1865, 0.2564, 0.6306], ["H", "2i", 0.2822, 0.8973, 0.494], ["H", "2i", 0.2799, 0.2731, 0.3581], ["H", "2i", 0.3657, 0.3187, 0.1905], ["H", "2i", 0.4145, 0.7785, 0.3056], ["H", "2i", 0.427, 0.5905, 0.1971], ["H", "2i", 0.4986, 0.6386, 0.4458], ["H", "2i", 0.4616, 0.5887, 0.6934], ["Au", "2i", 0.2728, 0.9502, 0.9302], ["C", "2i", 0.0181, 0.3774, 0.2058], ["C", "2i", 0.0458, 0.7595, 0.6813], ["C", "2i", 0.2346, 0.7934, 0.4804], ["C", "2i", 0.2994, 0.3752, 0.2703], ["C", "2i", 0.3788, 0.6938, 0.4005], ["C", "2i", 0.4074, 0.4879, 0.2857], ["O", "2i", 0.106, 0.3506, 0.5822], ["O", "2i", 0.1867, 0.6783, 0.6007], ["O", "2i", 0.31, 0.5606, 0.3882], ["Cl", "2i", 0.153, 0.9144, 0.1446], ["Cl", "2i", 0.2768, 0.6675, 0.9496], ["Cl", "2i", 0.2875, 0.2258, 0.9131], ["Cl", "2i", 0.3761, 0.9897, 0.7117]], "relaxed_in": "r²SCAN+rVV10", "starting_structure": "a measured one from the Crystallography Open Database"}, "values": {"filled_shells": {"N 2p": {"electrons_per_atom": 3.6, "centre_eV": -7.04, "lower_mark_eV": -10.0, "upper_mark_eV": -3.2}, "H 1s": {"electrons_per_atom": 0.6, "centre_eV": -5.21, "lower_mark_eV": -9.6, "upper_mark_eV": -1.6}, "Au 5d": {"electrons_per_atom": 9.0, "centre_eV": -4.01, "lower_mark_eV": -5.7, "upper_mark_eV": -1.3}, "C 2p": {"electrons_per_atom": 2.8, "centre_eV": -4.99, "lower_mark_eV": -8.3, "upper_mark_eV": -2.4}, "O 2p": {"electrons_per_atom": 4.6, "centre_eV": -3.44, "lower_mark_eV": -7.7, "upper_mark_eV": -0.3}, "Cl 3p": {"electrons_per_atom": 5.4, "centre_eV": -1.97, "lower_mark_eV": -4.8, "upper_mark_eV": -0.8}}, "shares_within_0.3_eV_of_the_valence_band_top_percent": {"O 2p": 66, "H 1s": 18, "C 2p": 8, "Cl 3p": 5, "Au 5d": 1, "the rest": 2}, "shares_within_0.3_eV_of_the_conduction_band_bottom_percent": {"Cl 3p": 62, "Au 5d": 32, "C 2p": 1, "the rest": 5}, "shares_of_the_highest_filled_state_percent": {"O 2p": 66, "H 1s": 16, "C 2p": 9, "Cl 3p": 6, "the rest": 2}, "shares_of_the_lowest_empty_state_percent": {"Cl 3p": 61, "Au 5d": 32, "C 2p": 1, "the rest": 5}}, "ground_state": {"method": "r²SCAN+rVV10", "program": "our DFT code", "energy_above_hull_meV_per_atom": 180, "magnetic_order": "none"}, "notes_on_the_results": {"notes": ["What a shell has below the lowest energy that is counted, as in the 2s bands of N, O and F, is left out, so its count can be short. That limit may run through a band here, so the marks and centres of N 2p may depend on it.", "The remaining notes are on the crystal's structure and ground state.", "In our tests on crystals of molecules, so narrow a gap in r²SCAN+rVV10 was typically 25 to 40% narrower than HSE06's."]}, "run_times": {"this_property": ["Our DFT code, r²SCAN+rVV10 single point with density of states (62 atoms, 48 k-points, 336-point k-mesh for the density of states): 2.6 min on 16 vCPUs (AMD EPYC)."]}}